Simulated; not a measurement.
{"formula": "HfP2Se6", "space_group": "R3", "property": "Raman spectrum", "method": {"name": "harmonic modes at Γ, from force constants by displacements in r²SCAN+rVV10, and Born charges and Raman tensors by perturbation theory in r²SCAN, with Placzek's formula for a powder's areas at 532 nm and 300 K, off resonance", "program": "The DFT code, with our own scripts for the modes, their symmetries and their areas", "known_error": "In our tests on 40 insulators, half of 110 measured Raman lines were met within 1.4%, and nine in ten within 7%; the line of largest area was the one that is measured strongest in 8 of 10 crystals (whose spectra we took from memory), and no efficiency was set against a measured one."}, "notes": ["Strongest means of largest area. Widths aren't calculated, and a narrow line may stand taller.", "Only a few kinds of bond are examined in naming a mode's motion, so it may also stretch others.", "Polar modes are given at their transverse frequencies, with only the Raman area that is scattered within about 15 cm⁻¹ of those. Their longitudinal and oblique waves scatter at other frequencies, and are left out of the lines, the total and the shares.", "Stability away from Γ wasn't calculated.", "The values leave out spin–orbit coupling.", "The remaining notes are on the crystal's structure and ground state.", "The gap in r²SCAN+rVV10 is typically 20 to 30% too narrow, by our tests."], "caution": "Some of these results are doubtful; see the notes after them.", "values": {"lines_allowed_by_symmetry": 16, "strongest_line_cm-1": 222, "strongest_line_percent_of_area": 34, "strongest_line_efficiency_1e-9_per_cm_per_sr": 4100, "total_efficiency_1e-9_per_cm_per_sr": 12000, "lines": [{"frequency_cm-1": 63, "symmetry": "A", "area_percent_of_strongest": "<1", "kinetic_energy_and_motion": "Se 82%, Hf 17%; turns P₂Se₆ groups"}, {"frequency_cm-1": 66, "symmetry": "E", "area_percent_of_strongest": 1, "kinetic_energy_and_motion": "Se 96%"}, {"frequency_cm-1": 79, "symmetry": "A", "area_percent_of_strongest": 16, "kinetic_energy_and_motion": "Se 100%; bends P₂Se₆ groups"}, {"frequency_cm-1": 94, "symmetry": "E", "area_percent_of_strongest": 8, "kinetic_energy_and_motion": "Se 75%, Hf 25%; bends P₂Se₆ groups"}, {"frequency_cm-1": 119, "symmetry": "E", "area_percent_of_strongest": 2, "kinetic_energy_and_motion": "Se 78%; bends P₂Se₆ groups"}, {"frequency_cm-1": 125, "symmetry": "A", "area_percent_of_strongest": "<1", "kinetic_energy_and_motion": "Se 42%, P 29%, Hf 29%"}, {"frequency_cm-1": 141, "symmetry": "E", "area_percent_of_strongest": 18, "kinetic_energy_and_motion": "Se 82%; bends P₂Se₆ groups"}, {"frequency_cm-1": 170, "symmetry": "E", "area_percent_of_strongest": 17, "kinetic_energy_and_motion": "Se 97%; bends P₂Se₆ groups"}, {"frequency_cm-1": 173, "symmetry": "A", "area_percent_of_strongest": 54, "kinetic_energy_and_motion": "Se 99%; bends P₂Se₆ groups"}, {"frequency_cm-1": 183, "symmetry": "E", "area_percent_of_strongest": 62, "kinetic_energy_and_motion": "Se 72%, Hf 27%; stretches Hf–Se"}, {"frequency_cm-1": 220, "symmetry": "A", "area_percent_of_strongest": 10, "kinetic_energy_and_motion": "Se 74%, Hf 25%; stretches Hf–Se"}, {"frequency_cm-1": 222, "symmetry": "A", "area_percent_of_strongest": 100, "kinetic_energy_and_motion": "Se 98%"}, {"frequency_cm-1": 309, "symmetry": "A", "area_percent_of_strongest": "<1", "kinetic_energy_and_motion": "P 61%, Se 35%; stretches P–Se symmetrically"}, {"frequency_cm-1": 434, "symmetry": "E", "area_percent_of_strongest": 5, "kinetic_energy_and_motion": "P 81%, Se 19%; stretches P–Se antisymmetrically"}, {"frequency_cm-1": 439, "symmetry": "E", "area_percent_of_strongest": 2, "kinetic_energy_and_motion": "P 84%, Se 15%; stretches P–Se antisymmetrically"}, {"frequency_cm-1": 503, "symmetry": "A", "area_percent_of_strongest": 3, "kinetic_energy_and_motion": "P 97%"}], "optical_modes_by_where_symmetry_allows_them": {"Raman and infrared": "8A + 8E"}, "mean_electronic_permittivity": 7.21}, "structure": {"cell": {"a": 6.446, "c": 20.14}, "sites": [["Hf", "3a", 0, 0, 0], ["P", "3a", 0, 0, 0.2774], ["P", "3a", 0, 0, 0.3871], ["Se", "9b", 0.0059, 0.3609, 0.7517], ["Se", "9b", 0.0091, 0.6427, 0.5801]], "relaxed_in": "r²SCAN+rVV10", "starting_structure": "a calculated one from the Open Quantum Materials Database"}, "ground_state": {"method": "r²SCAN+rVV10", "program": "dft", "energy_above_hull_meV_per_atom": 0, "magnetic_order": "none"}, "notes_on_the_results": {"notes": ["In the vibration at 222 cm⁻¹, with the largest move of an atom taken as 0.1 Å, the first-order changes of length include +0.08 Å for P–Se (2.20 Å long), +0.07 Å for P–P (2.21 Å long) and −0.06 to −0.05 Å for Hf–Se (2.67 Å long).", "For the three strongest lines, the sites with at least 15% of the kinetic energy are: Se1 (53%) and Se2 (45%) in the A line at 222 cm⁻¹; Se2 (39%), Se1 (33%) and Hf (27%) in the E line at 183 cm⁻¹; Se1 (51%) and Se2 (48%) in the A line at 173 cm⁻¹. An element's sites are numbered in the structure's order.", "With a least direct gap of only 1.94 eV in r²SCAN+rVV10, the Raman strengths are rough, and in our test a gap of 1.2 eV gave ZnO the wrong strongest line. They grow fast as a gap narrows, so any error in the gap shows in them, and a laser of 2.33 eV that is near the real gap, or above it, gives other strengths, by resonance."]}, "run_times": {"this_property": ["r²SCAN+rVV10 finite-difference Γ-point phonons with their ground state (9 atoms, 81 k-points): 74 s on 16 vCPUs (AMD EPYC).", "r²SCAN DFPT permittivity and Born charges with their ground state (9 atoms, 81 k-points, further k-points of its own for the field's response): 28 s on 16 vCPUs (AMD EPYC).", "r²SCAN DFPT Raman tensors and χ⁽²⁾ with their ground state (9 atoms, 4×4×4 k-mesh, further k-points of its own for the field's response): 3.0 min on 16 vCPUs (Intel Xeon).", "Together these used 76 vCPU-minutes."]}}